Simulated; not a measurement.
{"title": "Selective deposition: HfCl₄ [hafnium tetrachloride] on a layer of the inhibitor SiMe₃(NMe₂) [(dimethylamino)trimethylsilane] on dried amorphous SiO₂, with strained, exposed Si and 1.4 free OH per nm²", "layer": {"each_molecule_binds_by": "SiMe₃(NMe₂) → SiC₃H₉* + C₂H₆N*", "molecules_in_the_full_cell": 1, "molecules_per_nm2": 0.7, "note": "The layer is taken as given here, whether or not it would form and last at a process's temperature."}, "notation": "A star marks what is bound to the surface, and an inhibitor's group is written as its formula in square brackets.", "series": [{"series": "Selective deposition: HfCl₄ [hafnium tetrachloride] on a layer of SiMe₃(NMe₂) [(dimethylamino)trimethylsilane] on each surface", "what_changes": "the surface"}, {"series": "Selective deposition: each precursor on a layer of SiMe₃(NMe₂) [(dimethylamino)trimethylsilane] on dried amorphous SiO₂, with strained, exposed Si and 1.4 free OH per nm²", "what_changes": "the precursor"}, {"series": "Selective deposition: HfCl₄ [hafnium tetrachloride] on a layer of each inhibitor on dried amorphous SiO₂, with strained, exposed Si and 1.4 free OH per nm²", "what_changes": "the inhibitor"}], "method": {"slab": "The slab was cut from a glass that the learned potential PET-MAD-S 1.6 quenched from the melt, and that r²SCAN+rVV10 relaxed to zero stress. Its lower part is held, and the cut bonds there are capped with H or OH. That potential chose which silanols to condense, and annealed the top, and r²SCAN+rVV10 then chose among several forms. Learned potentials proposed the layer's packing. For this record DFT relaxed all but the 34 held atoms of the slab's 117 (Si₃₀C₅H₂₃NO₅₈), in a periodic cell of 12.05 by 12.04 Å at 91° (1.45 nm²) that is 27.5 Å high.", "dft": "Plane-wave PAW DFT, with a cutoff of 540 eV (around which the plane waves fade out), the Γ point alone, Gaussian smearing of 0.01 eV and a dipole correction. Each gas is one molecule in a box, at the same cutoff. Structures were converged on r²SCAN+rVV10's own forces, to 0.05 eV/Å, or at worst 0.1, unless a doubt says otherwise, by our optimiser, in which a learned potential only chooses the next point. Each energy is then a single point with a search for lower electronic states, magnetic ones included. The values in HSE06-D3(BJ), optB88-vdW, rev-vdW-DF2 and ωB97M-V are such single points on r²SCAN+rVV10's structures, and not those methods' own minima or saddles.", "search": "The structures were proposed by the potential PET-MAD (PET-MAD-S 1.6, learned from r²SCAN without spin), with D3(BJ) added. For binding, the whole precursor was dropped on the layer from up to 32 starts, and the lowest were briefly annealed with the layer. A reaction's own start counts as bound too, unless the potential's way in to it has a hump that would hinder it. A lower start behind such a hump is noted, or listed as a reaction if it binds by over 1.8 eV. Each search's energies count from the lowest, in DFT, of a few forms of the layer alone, among them any lower one that it had itself made. These reactions were searched, unless a note says otherwise: the sort that is fastest on the clean face and up to two others, at the roomiest places that the layer leaves, and the likeliest of a few sorts of attack on the inhibitor. For each, the precursor was lowered into the layer from up to 32 starts, held with its bonds half made, and annealed. The lowest structures were climbed to saddles, or scanned along those bonds. Where the top was low, the precursor was also drawn back out by stages, to look for a higher point on its way in. DFT then converged the best path's top and its products, but didn't follow the path between them. A saddle has a negative curvature in DFT along the reacting bonds, and may have soft unstable motions besides. Where none was reached, the top is a structure that springs held, without the springs' energy, which can lie above or below the true saddle. Where the way in has a top too, the values are for the one whose free energy at 500 K is estimated to be higher, and each rate takes whichever is higher by its own method and temperature. A second learned potential also annealed some of the best structures, and its structure is used where DFT found that clearly lower. A lower pose or path, or another reaction altogether, may exist.", "states": "All of these are r²SCAN+rVV10's, unless a key names another method. An atom's number is its place in the cell, and a bonded neighbour is any atom within about 1.3 times the sum of the covalent radii, which at a saddle can be a mere contact. Energies count from the surface before the step, with any arriving gas far away. A slab's gap and edges are those of the whole thin slab at its k-points, surface states and underside included, so they aren't the material's own. The dipole is the whole cell's, and is positive where its positive end is on top. The room above a site is the mean distance to the inhibitors' nearest heavy atom from points 1.5, 3 and 4.5 Å above it, each counted up to 6 Å. Positions are those of the precursor and the atoms that hold it, with the vacuum along +z.", "rates": "Rates are by transition-state theory, from each named method's energies on r²SCAN+rVV10's structures, with a value for each temperature. The spread is the range of the methods' logarithms. rev-vdW-DF2 and optB88-vdW are close kin, so their agreement shows little. Gases are ideal, with their translation, rigid rotation, symmetry number and spin. Calculated vibrations are r²SCAN+rVV10's harmonic ones, of the whole molecule and of the surface's light atoms that it engages. A small imaginary one counts as real, and any under 50 cm⁻¹ is raised to that. Vibrations from the clean face are r²SCAN+rVV10's harmonic ones for the same sort of state without the inhibitor, so they leave out any entropy that crowding takes. Estimated vibrations come from a rule of ours, which turns a gas's rigid motions into soft vibrations and is fitted to calculated ones, so their prefactors are only typical ones. On 919 calculated states, most of them outside that fit, it misses the free energy's thermal part by 12% on average (about 13-fold in a rate at 280 °C), and by far more with bulky ligands, so it's shifted to match a like calculated state where there is one. Every site is taken to cover 0.2 nm², to match the calculated one, to ignore its neighbours and to trap each molecule that strikes it while it's empty. Desorption follows from that by detailed balance. “At once” marks a constant over kT/h, about 10¹³ s⁻¹, where this theory fails and no spread is given. A reaction's rate is how fast an unreacted site is converted for good, if that were its only reaction. A product can fall back until its by-product leaves, or until a further step uses it up, which is assumed to take a second. Only the time that a site spends unreacted is counted, so a rate can exceed that step's. The rate includes the wait for a molecule, so it can't exceed the collisions, and methods that all reach that limit may still differ on the barrier. Tunnelling, other conformers and a weakly bound molecule's free gliding are left out, so the spread isn't the whole error. These are single steps on an ideal face, and not rates of growth."}, "known_errors": ["This method's transition states missed our check against measurements: r²SCAN+rVV10 put 18 of 19, mostly of small molecules on silicon and metals, lower against the gas than experiments do, and was off by 0.38 eV on average (76% of their mean size, or 3.7 decades in a rate at 250 °C), and rev-vdW-DF2 by 0.30 eV (59%). A second check judged r²SCAN+rVV10's mean errors by pass marks that we fixed beforehand. Its measurements are mostly of small molecules, and its desorptions mostly of weakly bound ones, near 200 K. The 55 free-energy barriers to desorption from metals were 22% off, mostly too high, which passes, but is no better than guessing one value for all (rev-vdW-DF2 was 30% off, mostly too low, and misses). Without Au and Ag r²SCAN+rVV10's error is 32%, which would miss. The 31 on bare oxides and graphite were 18% off, which passes (rev-vdW-DF2 was 29% off, and misses). The 20 prefactors of desorption were 1.5 decades off, mostly too high, which only just passes, but is no better than guessing one value for all. The 16 free-energy barriers to a first reaction on metals were 26% off, mostly too low, which misses (rev-vdW-DF2 was 26% off, mostly too low, and misses). The 14 free-energy barriers to a layer's decomposition on metals were 51% off, mostly too high, which misses, and is no better than guessing one value for all (rev-vdW-DF2 was 50% off, and misses). The worst was four times too high, in a perfect layer that left its fragments no free site, and 3 more layers gave no value. The 10 chances that a precursor reacts at a collision were 4.2 decades off, too high in 8, which misses, and is no better than guessing one value for all (rev-vdW-DF2 was 4.0 decades off, too high in 8, and misses). About half of those references are our estimates from the dose that saturates a face, whereas the calculation is for its best site. The 12 chances that H₂ or CH₄ reacts at a collision with a metal were 1.6 decades off, too high in 12, which passes (rev-vdW-DF2 was 1.0 decades off, too high in 10, and passes). The 43 full layers' densities were 27% off, which misses. On metals the outcome was right for 42 of 43 molecules that react on heating, and 18 of 27 that leave whole, which misses. Another 5 of its slowest cases hadn't ended. No rate was checked for a precursor of Mo, Ru or Hf, on a native oxide, or for any precursor on a layer.", "The layer is one packing in a small periodic cell, on an ideal slab, and a missing molecule repeats in every cell. A real layer has a range of gaps, and boundaries and dirt, and can spread aside to make room. A co-reactant can also change it, as by hydrolysing a silane's remaining ligands. So these numbers don't say whether a real film grows. No barrier in a layer has been checked against a measurement.", "Forty cases on layers were searched again, from another seed and with twice the effort. In r²SCAN+rVV10, 76 bound states moved by 0.06 eV on average (5% of the binding), and three were lower by 0.2 to 0.9 eV. 126 reactions' tops moved by 0.15 eV (13% of their mean distance from the gas's level): 12 were lower by 0.2 to 1.3 eV, and 14 higher by 0.2 to 1.0. So the fastest rate at 250 °C moved over a hundredfold on 17 of 75 faces. Both searches share their potentials and their rules for sites, and can miss the same path.", "Outside the rates, energies are electronic ones, extrapolated to no smearing, with no zero-point, thermal or entropy terms and no spin–orbit coupling. They hold for this slab and coverage, and the slab's size wasn't varied for this case.", "These are calculated steps on ideal slabs, and no forecast of whether or where a film grows, even where the methods agree. A rule that we built on such steps called 22 of 50 published cases of selective deposition rightly (44%), where always saying “no selectivity” gets 25.", "The dried SiO₂ slab isn't in its lowest form. The values here count from the slab as it was prepared, unless they say otherwise."], "doubts": ["This is one patch of 1.5 nm² of one glass, whose sites differ from each other and from other patches'. It has strained small rings, and hollows about 5 Å deep. Its two silanols are a vicinal pair, with no hydrogen bond. One top Si is strongly flattened, and may be unusually reactive."], "on_the_full_layer": {"the_layer_alone": {"room_above_the_roomiest_site_Å": 4.7, "gap_eV": {"r²SCAN+rVV10": 4.19, "HSE06-D3(BJ)": 5.1}, "band_edges_from_the_vacuum_eV": {"r²SCAN+rVV10": {"highest_filled": -5.61, "lowest_empty": -1.42}, "HSE06-D3(BJ)": {"highest_filled": -6.32, "lowest_empty": -1.22}}, "dipole_e_Å": 0.05}, "binding": {"value": {"quantity": "adsorption energy of the whole precursor, which is negative where it binds", "eV": {"r²SCAN+rVV10": -0.97, "HSE06-D3(BJ)": -1.07, "optB88-vdW": -1.04, "rev-vdW-DF2": -0.78, "ωB97M-V": -1.06}, "agreement": "The slab's 5 methods with dispersion agree on the sign, and span 0.29 eV, or 30% of r²SCAN+rVV10's value."}, "held_by": "bonding of its Hf to the face's O and hydrogen bonding of its Cl to the face's H", "shortest_distances_Å": {"its Cl to the face's H": 2.42, "its Hf to the face's O": 2.29}, "height_of_its_Hf_above_the_undisturbed_layer's_highest_heavy_atom_Å": -0.7, "bader_charge_of_the_bound_molecule_e": -0.04}, "reactions": [{"sort": "scission of its Hf–Cl bond", "equation": "HfCl₄ → HfCl₃* + Cl*", "outcome": "DFT converged a saddle, which in the learned potential leads from the whole precursor to the products. On the way in between the inhibitors, the potential found no hump that lay above both its own top of the reaction and a level 1.1 eV under the gas.", "values": [{"quantity": "energy of the saddle, from the layer and the gas apart", "eV": {"r²SCAN+rVV10": -0.17, "HSE06-D3(BJ)": -0.27, "optB88-vdW": -0.22, "rev-vdW-DF2": -0.03, "ωB97M-V": -0.27}, "agreement": "The slab's 5 methods with dispersion agree on the sign, and span 0.24 eV, or 141% of r²SCAN+rVV10's value."}, {"quantity": "barrier, from the bound precursor to the saddle", "eV": {"r²SCAN+rVV10": 0.8, "HSE06-D3(BJ)": 0.8, "optB88-vdW": 0.82, "rev-vdW-DF2": 0.75, "ωB97M-V": 0.79}, "agreement": "The slab's 5 methods with dispersion span 0.07 eV, or 9% of r²SCAN+rVV10's value."}, {"quantity": "that top less the same reaction's on the clean face, each from its own reactants apart, in its own cell and at its own best site, which needn't be the same one", "eV": {"r²SCAN+rVV10": 0.81, "HSE06-D3(BJ)": 0.83, "optB88-vdW": 0.63, "rev-vdW-DF2": 0.57, "ωB97M-V": 0.8}, "agreement": "The slab's 5 methods with dispersion agree on the sign, and span 0.26 eV, or 32% of r²SCAN+rVV10's value."}, {"quantity": "reaction energy with all the products on the surface, from the layer and the gas apart", "eV": {"r²SCAN+rVV10": -1.41, "HSE06-D3(BJ)": -1.53, "optB88-vdW": -1.33, "rev-vdW-DF2": -1.11, "ωB97M-V": -1.5}, "agreement": "The slab's 5 methods with dispersion agree on the sign, and span 0.42 eV, or 30% of r²SCAN+rVV10's value."}], "states": [{"state": "the reaction's top", "energy_eV": -0.17, "lengths_Å": {"Hf118–O80": 2.09, "Cl121–Si79": 2.21, "Hf118–Cl121": 2.64, "O80–Si79": 2.25}, "height_of_its_Hf_above_the_undisturbed_layer's_highest_heavy_atom_Å": -0.6, "bonded_neighbours_Å": {"Si79": "O70 1.61, O68 1.65, O94 1.67, O80 2.25, Cl121 2.21", "O80": "Si75 1.63, Si79 2.25, Hf118 2.09", "Hf118": "O80 2.09, O94 2.43, Cl119 2.32, Cl120 2.34, Cl122 2.35, Cl121 2.64", "Cl121": "Si79 2.21, Hf118 2.64"}, "bader_charges_e": {"Si79": 3.24, "O80": -1.55, "Hf118": 2.52, "Cl121": -0.7}, "gap_eV": {"r²SCAN+rVV10": 3.23, "HSE06-D3(BJ)": 4.23}, "dipole_e_Å": -0.52}, {"state": "the products on the surface", "energy_eV": -1.41, "lengths_Å": {"Hf118–O80": 1.92, "Cl121–Si79": 2.02, "Hf118–Cl121": 3.74, "O80–Si79": 3.36}, "height_of_its_Hf_above_the_undisturbed_layer's_highest_heavy_atom_Å": -0.2, "bonded_neighbours_Å": {"Si79": "O70 1.60, O68 1.61, O94 1.67, Cl121 2.02", "O80": "Si75 1.61, Hf118 1.92", "Hf118": "O80 1.92, O94 2.37, Cl119 2.33, Cl120 2.34, Cl122 2.37", "Cl121": "Si79 2.02"}, "bader_charges_e": {"Si79": 3.28, "O80": -1.48, "Hf118": 2.54, "Cl121": -0.77}, "gap_eV": {"r²SCAN+rVV10": 3.72, "HSE06-D3(BJ)": 4.78}, "dipole_e_Å": -0.47}]}, {"sort": "exchange of its Cl with the face's O–H", "equation": "O–H* + HfCl₄ → O–HfCl₃* + HCl", "outcome": "DFT converged a saddle, which in the learned potential leads from the whole precursor to the products. On the way in between the inhibitors, the potential found no hump that lay above both its own top of the reaction and a level 1.1 eV under the gas.", "values": [{"quantity": "energy of the saddle, from the layer and the gas apart", "eV": {"r²SCAN+rVV10": -0.31, "HSE06-D3(BJ)": -0.39, "optB88-vdW": -0.45, "rev-vdW-DF2": -0.22, "ωB97M-V": -0.29}, "agreement": "The slab's 5 methods with dispersion agree on the sign, and span 0.23 eV, or 74% of r²SCAN+rVV10's value."}, {"quantity": "barrier, from the bound precursor to the saddle", "eV": {"r²SCAN+rVV10": 0.66, "HSE06-D3(BJ)": 0.68, "optB88-vdW": 0.59, "rev-vdW-DF2": 0.56, "ωB97M-V": 0.77}, "agreement": "The slab's 5 methods with dispersion span 0.21 eV, or 32% of r²SCAN+rVV10's value."}, {"quantity": "that top less the same reaction's on the clean face, each from its own reactants apart, in its own cell and at its own best site, which needn't be the same one", "eV": {"r²SCAN+rVV10": 0.01, "HSE06-D3(BJ)": 0.03, "optB88-vdW": -0.02, "rev-vdW-DF2": -0.01, "ωB97M-V": -0.02}, "agreement": "The slab's 5 methods with dispersion lie on both sides of zero, and span 0.05 eV."}, {"quantity": "reaction energy with all the products on the surface, from the layer and the gas apart", "eV": {"r²SCAN+rVV10": -0.66, "HSE06-D3(BJ)": -0.78, "optB88-vdW": -0.84, "rev-vdW-DF2": -0.57, "ωB97M-V": -0.74}, "agreement": "The slab's 5 methods with dispersion agree on the sign, and span 0.27 eV, or 41% of r²SCAN+rVV10's value."}, {"quantity": "reaction energy with its last product in the gas, from the layer and the gas apart", "eV": {"r²SCAN+rVV10": -0.37, "HSE06-D3(BJ)": -0.53, "optB88-vdW": -0.54, "rev-vdW-DF2": -0.32, "ωB97M-V": -0.5}, "agreement": "The slab's 5 methods with dispersion agree on the sign, and span 0.22 eV, or 59% of r²SCAN+rVV10's value."}], "states": [{"state": "the reaction's top", "energy_eV": -0.31, "lengths_Å": {"H95–Cl120": 1.43, "Hf118–O94": 2.04, "O94–H95": 1.4, "Hf118–Cl120": 2.7}, "height_of_its_Hf_above_the_undisturbed_layer's_highest_heavy_atom_Å": -0.6, "bonded_neighbours_Å": {"O94": "Si79 1.65, Hf118 2.04", "H95": "Cl120 1.43", "Hf118": "O94 2.04, Cl121 2.32, Cl122 2.32, Cl119 2.33, Cl120 2.70", "Cl120": "H95 1.43, Hf118 2.70"}, "bader_charges_e": {"O94": -1.48, "H95": 0.49, "Hf118": 2.48, "Cl120": -0.51}, "gap_eV": {"r²SCAN+rVV10": 3.12, "HSE06-D3(BJ)": 4.16}, "dipole_e_Å": -0.29}, {"state": "the products on the surface", "energy_eV": -0.66, "lengths_Å": {"H95–Cl120": 1.31, "Hf118–O94": 1.93, "O94–H95": 2.97, "Hf118–Cl120": 2.84}, "height_of_its_Hf_above_the_undisturbed_layer's_highest_heavy_atom_Å": -0.8, "bonded_neighbours_Å": {"O94": "Si79 1.63, Hf118 1.93", "H95": "Cl120 1.31", "Hf118": "O94 1.93, Cl121 2.32, Cl119 2.34, Cl122 2.36, Cl120 2.84", "Cl120": "H95 1.31, Hf118 2.84"}, "bader_charges_e": {"O94": -1.48, "H95": 0.39, "Hf118": 2.49, "Cl120": -0.37}, "gap_eV": {"r²SCAN+rVV10": 3.32, "HSE06-D3(BJ)": 4.37}, "dipole_e_Å": -0.44}, {"state": "the surface without what leaves", "energy_eV": -0.37, "lengths_Å": {"Hf118–O94": 1.91}, "height_of_its_Hf_above_the_undisturbed_layer's_highest_heavy_atom_Å": -1.6, "bonded_neighbours_Å": {"O94": "Si79 1.64, Hf118 1.91", "Hf118": "O94 1.91, Cl119 2.31, Cl121 2.31, Cl122 2.33"}, "bader_charges_e": {"O94": -1.47, "Hf118": 2.48}, "gap_eV": {"r²SCAN+rVV10": 3.39, "HSE06-D3(BJ)": 4.43}, "dipole_e_Å": -0.13}], "positions_Å": {"the reaction's top": "Si79 -0.71 6.20 14.79; O94 0.17 5.08 15.62; H95 0.79 3.91 15.15; Hf118 1.52 5.04 17.14; Cl119 1.92 3.45 18.80; Cl120 1.84 2.98 15.42; Cl121 0.38 6.59 18.42; Cl122 3.47 6.14 16.55"}}, {"sort": "an attack across the Si–O bond that anchors the inhibitor", "equation": "O–[C₃H₉Si]* + HfCl₄ → O–HfCl₃* + [C₃H₉Si]Cl"}], "not_searched": ["The clean face's reaction HfCl₄ → HfCl₃* + Cl* wasn't searched here."], "rates": {"celsius": [150, 250, 350], "gas_pressure_Pa": 10, "log10_collisions_with_a_site_per_second": [4.2, 4.1, 4.1], "the_whole_molecule": {"vibrations": "estimated", "entropy_of_adsorption_J_per_mol_K_at_250_C_and_1_bar": -196, "desorption": {"log10_prefactor_per_second_at_250_C": 18.1, "arrhenius_activation_energy_eV_at_250_C": {"r²SCAN+rVV10": 0.91, "rev-vdW-DF2": 0.72, "optB88-vdW": 0.98, "HSE06-D3(BJ)": 1.01, "ωB97M-V": 1.0}, "log10_rate_constant_per_second": {"r²SCAN+rVV10": [7.3, 9.4, 10.8], "rev-vdW-DF2": [9.5, 11.2, 12.3], "optB88-vdW": [6.4, 8.7, 10.2], "HSE06-D3(BJ)": [6.1, 8.4, 10.0], "ωB97M-V": [6.2, 8.5, 10.0], "spread": [3.4, 2.8, 2.3]}}, "log10_share_of_sites_taken_if_it_did_not_react": {"r²SCAN+rVV10": [-3.2, -5.3, -6.7], "rev-vdW-DF2": [-5.3, -7.1, -8.2], "optB88-vdW": [-2.3, -4.6, -6.1], "HSE06-D3(BJ)": [-2.0, -4.3, -5.9], "ωB97M-V": [-2.1, -4.4, -6.0], "spread": [3.3, 2.8, 2.3]}}, "reactions": [{"equation": "HfCl₄ → HfCl₃* + Cl*", "note": "By r²SCAN+rVV10 at 350 °C its product mostly falls back, so its rate rests on the assumed further step, and would be higher if that is quicker.", "vibrations": "calculated and from the clean face and estimated", "over_its_transition_state_from_the_bound_molecule": {"log10_prefactor_per_second_at_250_C": 13.1, "log10_rate_constant_per_second": {"r²SCAN+rVV10": [3.1, 5.0, 6.3], "rev-vdW-DF2": [3.6, 5.4, 6.7], "optB88-vdW": [2.9, 4.8, 6.2], "HSE06-D3(BJ)": [3.0, 5.0, 6.3], "ωB97M-V": [3.1, 5.0, 6.3], "spread": [0.7, 0.6, 0.5]}}, "log10_rate_per_site_per_second_if_it_were_the_only_reaction": {"r²SCAN+rVV10": [0.0, -0.5, -2.1], "rev-vdW-DF2": [-1.8, -2.9, -4.5], "optB88-vdW": [0.6, -0.9, -2.7], "HSE06-D3(BJ)": [1.1, 0.5, -1.1], "ωB97M-V": [1.1, 0.4, -1.3], "spread": [2.9, 3.4, 3.4]}}, {"equation": "O–H* + HfCl₄ → O–HfCl₃* + HCl", "vibrations": "calculated and estimated", "over_its_transition_state_from_the_bound_molecule": {"log10_prefactor_per_second_at_250_C": 13.8, "arrhenius_activation_energy_eV_at_250_C": {"r²SCAN+rVV10": 0.58, "rev-vdW-DF2": 0.48, "optB88-vdW": 0.51, "HSE06-D3(BJ)": 0.6, "ωB97M-V": 0.69}, "log10_rate_constant_per_second": {"r²SCAN+rVV10": [6.9, 8.2, 9.1], "rev-vdW-DF2": [8.0, 9.1, 9.9], "optB88-vdW": [7.7, 8.8, 9.6], "HSE06-D3(BJ)": [6.6, 8.0, 8.9], "ωB97M-V": [5.6, 7.1, 8.2], "spread": [2.4, 2.0, 1.7]}}, "log10_reverse_rate_constant_per_second": {"r²SCAN+rVV10": [9.3, 10.0, 10.5], "rev-vdW-DF2": [9.2, 9.9, 10.4], "optB88-vdW": [8.7, 9.5, 10.1], "HSE06-D3(BJ)": [8.7, 9.5, 10.1], "ωB97M-V": [8.0, 9.0, 9.6], "spread": [1.3, 1.0, 0.9]}, "desorption_of_its_by_product": {"log10_rate_constant_per_second": {"r²SCAN+rVV10": [12.8, "at once", "at once"], "rev-vdW-DF2": ["at once", "at once", "at once"], "optB88-vdW": [12.8, "at once", "at once"], "HSE06-D3(BJ)": ["at once", "at once", "at once"], "ωB97M-V": ["at once", "at once", "at once"]}}, "log10_chance_that_a_colliding_molecule_reacts_before_it_leaves": {"r²SCAN+rVV10": [-0.5, -1.2, -1.7], "rev-vdW-DF2": [-1.5, -2.1, -2.4], "optB88-vdW": [0.0, -0.2, -0.7], "HSE06-D3(BJ)": [-0.1, -0.6, -1.1], "ωB97M-V": [-0.7, -1.4, -1.9], "spread": [1.5, 1.9, 1.7]}, "log10_rate_per_site_per_second_if_it_were_the_only_reaction": {"r²SCAN+rVV10": [3.6, 2.9, 2.4], "rev-vdW-DF2": [2.7, 2.0, 1.7], "optB88-vdW": [4.1, 3.9, 3.4], "HSE06-D3(BJ)": [4.0, 3.5, 3.0], "ωB97M-V": [3.4, 2.7, 2.2], "spread": [1.4, 1.9, 1.7]}}, {"equation": "O–[C₃H₉Si]* + HfCl₄ → O–HfCl₃* + [C₃H₉Si]Cl, where the inhibitor's group is in square brackets", "vibrations": "estimated", "over_its_transition_state_from_the_bound_molecule": {"log10_prefactor_per_second_at_250_C": 13.1, "log10_rate_constant_per_second": {"r²SCAN+rVV10": [-13.5, -8.4, -4.9], "rev-vdW-DF2": [-12.6, -7.7, -4.3], "optB88-vdW": [-13.3, -8.3, -4.8], "HSE06-D3(BJ)": [-14.1, -8.9, -5.3], "ωB97M-V": [-12.6, -7.7, -4.3], "spread": [1.5, 1.2, 1.0]}}, "log10_rate_per_site_per_second_if_it_were_the_only_reaction": {"r²SCAN+rVV10": [-16.6, -13.7, -11.7], "rev-vdW-DF2": [-17.9, -14.7, -12.5], "optB88-vdW": [-15.6, -12.9, -11.0], "HSE06-D3(BJ)": [-16.0, -13.2, -11.2], "ωB97M-V": [-14.6, -12.1, -10.3], "spread": [3.3, 2.6, 2.2]}}]}}, "run_times": ["annealing of the layer with the learned potential PET-MAD and D3(BJ) (117 atoms): 279 s on 16 vCPUs (Intel Xeon).", "search for the precursor's poses on the layer with the learned potential PET-MAD and D3(BJ) (122 atoms): 805 s on 16 vCPUs (AMD EPYC).", "search for the precursor's reaction in the layer with the learned potential PET-MAD and D3(BJ), 3 runs (122 atoms): 2,121 to 3,438 s each on 16 vCPUs (AMD EPYC).", "r²SCAN+rVV10 relaxation of a molecule in the DFT code, with the learned potential PET-MAD choosing the steps, 3 runs (2 to 14 atoms): 15 to 140 s each on 8 vCPUs (AMD EPYC, Intel Xeon).", "r²SCAN+rVV10 single point of a molecule in the DFT code, with a search for lower electronic states, 3 runs (2 to 14 atoms): 16 to 121 s each on 8 vCPUs (AMD EPYC, Intel Xeon).", "r²SCAN+rVV10 relaxation, with the learned potential PET-MAD choosing the steps, 13 runs (108 to 122 atoms): 46 to 79 s each on 16 vCPUs (AMD EPYC, Intel Xeon).", "anneals by molecular dynamics, and relaxations with a learned potential, and not DFT, 5 runs (122 atoms): 122 to 168 s each on one shared H100.", "r²SCAN+rVV10 single point, with a search for lower electronic states, 10 runs (108 to 122 atoms): 89 to 442 s each on 16 vCPUs (AMD EPYC, Intel Xeon).", "r²SCAN+rVV10 search for a saddle in the DFT code, with the learned potential PET-MAD choosing the steps, 3 runs (122 atoms): 95 to 157 s each on 16 vCPUs (AMD EPYC, Intel Xeon).", "rev-vdW-DF2 single point, with a search for lower electronic states (117 atoms): 69 s on 16 vCPUs (AMD EPYC).", "optB88-vdW single point, with a search for lower electronic states (117 atoms): 40 s on 16 vCPUs (AMD EPYC).", "HSE06-D3(BJ) single point, with a search for lower electronic states (117 atoms): 648 s on 16 vCPUs (Intel Xeon).", "ωB97M-V single point, with a search for lower electronic states (117 atoms): 497 s on 16 vCPUs (AMD EPYC).", "rev-vdW-DF2 single point of a molecule in the DFT code, with a search for lower electronic states, 3 runs (2 to 14 atoms): 15 to 131 s each on 8 vCPUs (AMD EPYC, Intel Xeon).", "optB88-vdW single point of a molecule in the DFT code, with a search for lower electronic states, 3 runs (2 to 14 atoms): 11 to 138 s each on 8 vCPUs (AMD EPYC, Intel Xeon).", "HSE06-D3(BJ) single point of a molecule in the DFT code, with a search for lower electronic states, 3 runs (2 to 14 atoms): 14 to 202 s each on 8 vCPUs (AMD EPYC, Intel Xeon).", "ωB97M-V single point of a molecule in the DFT code, with a search for lower electronic states, 3 runs (2 to 14 atoms): 35 to 430 s each on 8 vCPUs (AMD EPYC, Intel Xeon).", "rev-vdW-DF2 single points on 9 structures in the DFT code, with a search for lower electronic states (122 atoms): 361 s on 16 vCPUs (AMD EPYC).", "optB88-vdW single points on 9 structures in the DFT code, with a search for lower electronic states (122 atoms): 416 s on 16 vCPUs (AMD EPYC).", "HSE06-D3(BJ) single points on 9 structures in the DFT code, with a search for lower electronic states (122 atoms): 1,804 s on 16 vCPUs (AMD EPYC).", "ωB97M-V single points on 9 structures in the DFT code, with a search for lower electronic states (122 atoms): 11,423 s on 16 vCPUs (Intel Xeon).", "r²SCAN+rVV10 force constants by finite differences in the DFT code, 4 runs (117 to 122 atoms): 294 to 1,236 s each on 16 vCPUs (AMD EPYC, Intel Xeon).", "r²SCAN+rVV10 force constants by finite differences in the DFT code (5 atoms): 127 s on 8 vCPUs (AMD EPYC)."]}